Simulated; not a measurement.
{"formula": "Sc4Fe2In5", "space_group": "P2/m", "property": "magnetocrystalline anisotropy and orbital moments", "method": {"name": "r²SCAN with spin–orbit coupling, in the projected form, by second variation, summed by tetrahedra", "program": "dft", "known_error": "On 20 ferromagnetic metals in our tests, given their measured structures and orders, it had the measured easy direction for 16 and the anisotropy constant within a factor of two for 10, but another order can reverse its sign. r²SCAN has no unique form for spins that can tilt. On 60 random magnets with small cells, in the DFT code but with smearing, older PAW data and coarser k-meshes, the spin–orbit part in its multicollinear form, which we trust less, differed from the projected form's by a median of 21%, and had the other sign for 6. In the projected form, second variation came within 10% of self-consistent runs for 56 of the 58 of those that had both."}, "notes": ["The anisotropy is for 0 K, and includes the dipolar energy. We haven't tested the orbital moments against measurements.", "An element's sites are numbered as they come in the structure.", "The remaining notes are on the crystal's structure and ground state.", "r²SCAN puts the magnetic metals Cr, Fe and Co too low in energy beside many of their compounds, so one that has been made can seem unstable, most of all where that element is among its competing phases.", "r²SCAN can give a metal moments that are too large, or that the real one lacks, and can choose the wrong order."], "values": {"anisotropy_constant_MJ_per_m3": 0.12, "anisotropy_energy_meV_per_magnetic_atom": 0.089, "easy_axis": "[0.65 0 1]", "hard_axis": "[1 0 −0.36]", "direction_is_clear_of_the_k_point_error": true, "spin_magnetisation_T": 0.13, "orbital_moments_μB": {"spins along [0.65 0 1]": {"Sc1": -0.008, "Sc2": -0.006, "Fe": 0.052}, "spins along b": {"Sc1": -0.005, "Sc2": -0.002, "Fe": 0.05}}}, "structure": {"cell": {"a": 7.489, "b": 3.344, "c": 9.193, "beta": 95.83}, "sites": [["Sc", "2m", 0.2814, 0, 0.5641], ["Sc", "2m", 0.3196, 0, 0.1567], ["Fe", "2n", 0.4342, 0.5, 0.3805], ["In", "1b", 0, 0.5, 0], ["In", "2n", 0.0506, 0.5, 0.3297], ["In", "2n", 0.3416, 0.5, 0.8555]], "relaxed_in": "r²SCAN", "starting_structure": "a calculated one from the Open Quantum Materials Database"}, "ground_state": {"method": "r²SCAN", "program": "dft", "energy_above_hull_meV_per_atom": 90, "magnetic_order": "ferromagnetic"}, "notes_on_the_results": {"notes": ["Spin–orbit coupling is added to the collinear state by second variation. In r²SCAN the spin moments within atomic spheres are Sc1 −0.31, Sc2 −0.22, Fe 2.30 μB. The magnetic atoms are taken to be those of Fe.", "The easiest direction is [0.65 0 1]. Spins along b cost 0.089 meV per magnetic atom more, and along [1 0 −0.36], the hardest, 0.174. The barrier between the first two is K = 0.125 MJ/m³, to within about 0.031 from the k-points and how they are summed.", "In meV per magnetic atom, the energy along b less that along [0.65 0 1] is made of +0.053 from spin–orbit coupling in second variation with smearing, +0.026 from removing the smearing and +0.010 from the dipolar fields between the atoms (without a sample's shape). Half the change in each element's spin–orbit energy is Sc +0.003, Fe −0.012, In +0.050. That splits what two elements cause together equally between them, and would add up to the first part if second order were exact.", "Orbital moments are means over a site's atoms, projected on orthogonalised (Löwdin) atomic orbitals, in second variation, and positive where parallel to the atom's spin.", "The anisotropy field 2|K|/M would be 2.37 T and the hardness 2.99, but no field, magnetic hardness or energy product is given as a value where μ₀M is under 0.2 T.", "The dipolar part is summed over the spin density of the run without spin–orbit coupling. It leaves out each atom's field on itself, taking an atom to be all the points that lie nearest to it. With touching spheres as the atoms, it would be +0.011 meV per magnetic atom, in place of +0.010.", "In its projected form, r²SCAN sees the spin density only along the direction that is being tested, so a tilt of the spins away from that direction has no exchange field.", "The finest k-mesh has 1,440 points. The directions' energies are summed on it by tetrahedra, which have no smearing but converge more slowly with the k-mesh. The density, the spin and orbital moments and the elements' shares have a Gaussian smearing of 0.1 eV. The PAW data and the cutoff, of 561 eV, are the defaults of the DFT code."]}, "run_times": {"this_property": ["r²SCAN single point (11 atoms, 180 k-points, spin-polarised): 31 s on 8 vCPUs (Intel Xeon).", "NumPy and SciPy, dipolar sum over the spin density: 7 s on 8 vCPUs (Intel Xeon).", "r²SCAN single point with force-theorem magnetic anisotropy, continued from the converged state (11 atoms, 180 k-points, 1,440-point k-mesh for the non-self-consistent bands, spin-polarised): 4.8 min on 8 vCPUs (Intel Xeon).", "Together these used 43 vCPU-minutes."]}}